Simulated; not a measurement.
{"formula": "Tb11In6Ge4", "space_group": "I4/mmm", "property": "Bader charges", "method": {"name": "r²SCAN, with Bader's analysis of the density", "program": "our DFT code", "known_error": "In our tests on ten compounds of lanthanides with 4f in the core, our DFT code's charge on the lanthanide was 0.03 to 0.08 e higher than VASP's, and no other element's differed by more."}, "notes": ["Sites are numbered by element in the order of the structure's list, and are given only where an element's atoms differ by 0.05 e or more.", "A Bader charge is not an oxidation state: in a salt it's usually smaller, and in an alloy it also counts how the atoms share the space.", "Our own script averages the atoms' charges, and gives any maximum of the density on a bond between two like atoms of a non-metal or metalloid to those atoms.", "Electrons between the atoms, as in an electride, count as an atom's unless the density has a maximum there.", "The remaining notes are on the crystal's structure and ground state.", "Tb is calculated as trivalent, with its 4f electrons held in the core, so their moment and levels are left out. Its PAW file is pslibrary's, regenerated with an added f projector that was set by agreement with VASP."], "values": {"mean_charges_e": {"Tb": 1.41, "In": -1.24, "Ge": -2.01}, "charges_of_unlike_sites_e": {"Tb1": 1.41, "Tb2": 1.46, "Tb3": 1.43, "Tb4": 1.36, "In1": -0.85, "In2": -1.44, "Ge1": -2.03, "Ge2": -2.08, "Ge3": -1.97}, "mean_basin_volumes_Å3": {"Tb": 19.7, "In": 32.3, "Ge": 32.7}}, "structure": {"cell": {"a": 11.528, "c": 16.298}, "sites": [["Tb", "4e", 0, 0, 0.3337], ["Tb", "8h", 0.1687, 0.1687, 0], ["Tb", "16n", 0, 0.25, 0.1874], ["Tb", "16n", 0, 0.3453, 0.3996], ["In", "8h", 0.3718, 0.3718, 0], ["In", "16m", 0.2062, 0.2062, 0.3294], ["Ge", "4d", 0, 0.5, 0.25], ["Ge", "4e", 0, 0, 0.1222], ["Ge", "8i", 0.3461, 0, 0]], "relaxed_in": "r²SCAN", "starting_structure": "a calculated one from the Materials Project"}, "ground_state": {"method": "r²SCAN", "program": "our DFT code", "energy_above_hull_meV_per_atom": 0, "magnetic_order_without_4f_moments": "none"}, "run_times": {"this_property": ["Our DFT code, r²SCAN single point with Bader charges (42 atoms, 5×5×5 k-mesh): 54 s on 16 vCPUs (AMD EPYC)."]}}